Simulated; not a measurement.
{"formula": "PuSe2IBr", "space_group": "P-1", "property": "effective masses", "method": {"name": "r²SCAN+rVV10 without spin–orbit coupling or phonons, as the bare bands' conductivity masses, averaged over each edge's carriers at 300 K", "program": "The DFT code and BoltzTraP2 26.3.1"}, "notes": ["A carrier's mass is the harmonic mean over directions.", "The distance to the next band is the least at one k-point, among the states within 0.1 eV of the edge.", "The moments are held in their order, which a real crystal may have lost at 300 K. Another order, even of nearly the same energy, can halve or double a heavy mass.", "Values are capped at 50 mₑ. A heavier mass is only rough, and the interpolation's noise can make it far too light.", "In reality an actinide's 5f bands are much changed by spin–orbit coupling and by correlation, which are left out, so the figures for any edge that is made of them are only a rough guide.", "The remaining notes are on the crystal's structure and ground state.", "A partly filled 5f shell has several states in r²SCAN, and a calculation can end in one that is up to 0.1 eV per atom above the lowest, with another gap and another ranking of the magnetic orders.", "r²SCAN puts the filled 5f levels of plutonium too high and the empty ones too low, so the real gap may be much wider than r²SCAN's, as it was by 1.5 to 2 eV in our tests of three dioxides.", "r²SCAN+rVV10 can choose the wrong magnetic order, or give one to a crystal that really has none."], "caution": "Some of these results are doubtful; see the notes after them.", "structure": {"cell": {"a": 7.494, "b": 7.39, "c": 7.447, "alpha": 71.06, "beta": 66.1, "gamma": 61.7}, "sites": [["Pu", "2i", 0.2077, 0.1366, 0.4994], ["Se", "2i", 0.396, 0.9471, 0.824], ["Se", "2i", 0.4507, 0.2453, 0.6393], ["I", "2i", 0.1968, 0.5683, 0.229], ["Br", "2i", 0.0356, 0.8245, 0.7361]], "relaxed_in": "r²SCAN+rVV10", "starting_structure": "a calculated one from the Open Quantum Materials Database"}, "values": {"electron_mass_mₑ": 42, "electron_masses_by_direction_mₑ": {"at 3° from b": 18, "at 18° from the normal to the bc plane": "over 50", "normal to the ab plane": "over 50"}, "electron_mass_within_layers_mₑ": 28, "electron_density_of_states_mass_mₑ": 15, "effective_density_of_conduction_states_at_300_K_per_cm3": 1.4e+21, "distance_to_the_next_conduction_band_of_its_spin_eV": 0.0, "hole_mass_mₑ": 19, "hole_masses_by_direction_mₑ": {"at 4° from b": 9.2, "at 14° from the normal to the bc plane": 32, "at 4° from the normal to the ab plane": "over 50"}, "hole_mass_within_layers_mₑ": 14, "hole_density_of_states_mass_mₑ": 9.8, "effective_density_of_valence_states_at_300_K_per_cm3": 7.7e+20, "distance_to_the_next_valence_band_of_its_spin_eV": 0.08}, "ground_state": {"method": "r²SCAN+rVV10", "program": "dft", "energy_above_hull_meV_per_atom": 28, "magnetic_order": "antiferromagnetic"}, "notes_on_the_results": {"notes": ["Electrons: 18.2 mₑ at 3° from b, 58 at 18° from the normal to the bc plane and 12000 normal to the ab plane, with a harmonic mean of 41.6. Within the layers the mass runs from 18.2 mₑ at 3° from b to 58 at 18° from the normal to the bc plane, with a harmonic mean of 27.7, or 26.7 with the heavier counted as 50. Their density-of-states mass, with all bands and valleys, is 14.9 mₑ. At the edge's own wavevector, the next band of its spin lies 0.14 eV higher. Among the states within 0.1 eV of the edge, that vertical distance falls to zero.", "Holes: 9.17 mₑ at 4° from b, 31.6 at 14° from the normal to the bc plane and 66 at 4° from the normal to the ab plane, with a harmonic mean of 19.2. Within the layers the mass runs from 9.17 mₑ at 4° from b to 31.7 at 18° from the normal to the bc plane, with a harmonic mean of 14.2. Their density-of-states mass, with all bands and valleys, is 9.77 mₑ. At the edge's own wavevector, the next band of its spin lies 0.15 eV lower. Among the states within 0.1 eV of the edge, that vertical distance falls to about 0.08 eV.", "The gap of these bands, 0.51 eV, is well under HSE06's, 0.91, so their edges may be other states than the real ones, or have other shapes.", "The magnetic cell is twice as large as the crystal's primitive cell. That folds the bands, so the next band can be the same one, brought from another wavevector.", "The remaining notes are on the crystal's structure and ground state.", "The ground state's moments on plutonium are the spins alone, without the orbital moments that spin–orbit coupling brings. The real moments on plutonium, and their order, may be quite different, or they may vanish.", "The ground state's band edges weren't searched for again with spin–orbit coupling, so its gap with that may be too wide."], "on_the_method": {"known_error": "We have no test on magnets or on bands as narrow as its electrons' and holes', whose masses depend strongly on the functional, and whose real carriers often hop as small polarons."}}, "run_times": {"this_property": ["r²SCAN+rVV10 single point with band energies, 5 runs (20 atoms, 72 k-points, spin-polarised): from 3.5 min (bands at 320 k-points) to 25 min (bands at 199 k-points) on 16 vCPUs, summing to 44 min.", "BoltzTraP2, band interpolation and Boltzmann transport (20 atoms, 26 bands, 209 irreducible k-points): 5 s on 4 vCPUs (AMD EPYC).", "Together these used 12 vCPU-hours."]}}